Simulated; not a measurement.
{"formula": "Rb2KTcO4", "space_group": "I-4", "property": "refractive index and optical absorption", "method": {"name": "r²SCAN by independent particles, moved to HSE06's gap, without excitons, local fields, phonons or spin–orbit coupling", "program": "dft", "known_error": "In our tests on 54 crystals with direct gaps over 1.2 eV, it missed the refractive index measured below the gap by 3% on average, while Abbe numbers were about a quarter too high, and absorption near the edge was often only half the measured."}, "notes": ["The onsets share the error of HSE06's gap. In our tests on 25 oxides of early transition metals to which it gave 2 to 4 eV, HSE06 missed the measured gap, mostly an edge of absorption, by 0.4 eV on average, and was usually too wide.", "Coordinates of k are in the reciprocal axes of the conventional cell."], "values": {"refractive_index_at_long_wavelengths": 1.85, "electronic_permittivity": 3.42, "refractive_index_at_589_nm": 1.92, "refractive_index_at_589_nm_by_polarisation": {"across c": 1.97, "along c": 1.83}, "birefringence_at_long_wavelengths": 0.13, "birefringence_at_589_nm": 0.141, "abbe_number": null, "onset_of_direct_absorption_at_1_per_μm_eV": 2.62, "onset_above_band_gap_eV": 0.4, "onset_of_direct_absorption_at_10_per_μm_eV": 4.88, "direct_absorption_at_589_nm_per_μm": 0, "efficiency_of_an_ideal_solar_cell_0.5_μm_thick_by_direct_absorption_percent": 6.4}, "structure": {"cell": {"a": 6.395, "c": 7.863}, "sites": [["Rb", "2a", 0, 0, 0], ["Rb", "2c", 0, 0.5, 0.25], ["K", "2b", 0, 0, 0.5], ["Tc", "2d", 0, 0.5, 0.75], ["O", "8g", 0.1788, 0.2998, 0.6764]], "relaxed_in": "r²SCAN", "starting_structure": "a calculated one from the Alexandria database"}, "ground_state": {"method": "r²SCAN", "program": "dft", "energy_above_hull_meV_per_atom": 21, "magnetic_order": "none"}, "notes_on_the_results": {"notes": ["Every transition is moved up by 1.18 eV, which makes the least direct gap 2.57 eV, as in HSE06. The band gap in HSE06 is 2.22 eV, and without phonons nothing is absorbed between the two.", "The transition across r²SCAN's least direct gap, at a point near k = (0, 0, 0.29), is forbidden or nearly so: its Kane energy 2|p|²/m is under 0.01 eV. The first transition at that point whose mean Kane energy is 1 eV or more lies 2.65 eV higher.", "The polarisations' onsets lie close together: their spread, from where one reaches 1 per μm to where all do, is 0.03 eV.", "Up to 10 eV, the mean ε₂, smoothed by 0.1 eV, has 5 peaks, of which the lowest in energy and the most prominent are 0.80 at 2.9 eV, 5.6 at 5.3 eV, 6.9 at 6.8 eV and 3.6 at 9.3 eV.", "The mean index rises by 0.1052 from 656 to 486 nm, for an Abbe number of 8.8, which doesn't count, since the crystal absorbs at or near those wavelengths.", "Sunlight (AM1.5G) offers 10.4 mA/cm² above the band gap of 2.22 eV, of which a film 500 nm thick on a mirror, with no reflection at its front, absorbs 3.7 by direct transitions. With only the radiative loss of a perfect absorber with that gap, a film's efficiency would be 6.4%. With so indirect a gap a real film also absorbs with a phonon's help, as silicon does, and could be far more efficient.", "The remaining notes are on the crystal's structure and ground state.", "At its size, the gap in r²SCAN is typically 20 to 40% too narrow, by our tests, and can be under half the real one."]}, "run_times": {"this_property": ["HSE06 single point with band energies (8 atoms, 108 k-points, bands at 4 k-points): 32 s on 16 vCPUs (Intel Xeon).", "r²SCAN single point with independent-particle optics (8 atoms, 108 k-points, 70 bands, k·p interpolation between the k-points): 29 s on 4 vCPUs (Intel Xeon).", "r²SCAN single point with independent-particle optics (8 atoms, 108 k-points, 1 k-point for the optics, 17 empty bands): 15 s on 4 vCPUs (Intel Xeon).", "Together these used 11 vCPU-minutes."]}}